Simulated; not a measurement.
{"material": "amorphous La₂Si₂O₇", "defect": "V in place of La", "method": "These results are calculated by density functional theory, in the hybrid HSE06 unless a key names another functional. The film is modelled by 6 periodic cells, with no surface, which were chosen from 8 for a low energy, a wide gap and few dangling bonds. First the learned potential PET-MAD-S 1.6 quenched them from the melt at about 70 K/ps, with springs to keep hot anions from pairing. r²SCAN then aged each by keeping whichever of over 100 local disturbances lowered it, and r²SCAN+rVV10 relaxed it to zero stress. Plain r²SCAN then relaxed its atoms once more. Each site is a random La atom of a cell. The film only relaxes about the defect, and isn't melted or annealed with it, so an impurity that was there during growth may be bonded otherwise. Our plane-wave PAW DFT code relaxed each charge at fixed volume and spin, first in r²SCAN (500 eV) from distorted starts and from the neighbouring charges' structures, and then in HSE06 (450 eV) from the best of those, at Γ. Spin–orbit coupling and zero-point motion are left out. Charged cells have Kumagai and Oba's correction, and vertical levels that of Gake et al., both in our own code, with the film's dielectric constants from perturbation theory in r²SCAN, at Γ in one to three of its cells.", "known_error": "In our tests, mostly on vacancies, H and main-group guests in oxides and nitrides, a site's thermodynamic level in HSE06 moved by 0.05 eV in VASP at the same structures (root mean square), by 0.2 in a cell four times as large, and by 0.2 with 60% more starts, which moved a mean of six sites by 0.1. Most hardly moved, and a few by 1 eV or more. Those starts moved HSE06's vertical levels by 0.4 eV, and formation energies in both HSE06 and r²SCAN by 0.2, apart from two sites in Si₃N₄. Where we compared them, HSE06's gaps of such cells lay from about 1.5 eV under measured ones (SiO₂ and AlN) to about 1 over (Nb₂O₅), so whether a level near an edge is in a real film's gap isn't settled.", "check_against_measurements": "In HSE06, eleven vertical levels in amorphous oxides were 0.9 eV from measured absorption, photoemission and detrapping energies (root mean square), which misses our bar of 0.6, though an absorption also has the attraction that these leave out. The error in a change was 1.2 eV, against 2.1 for predicting none. HSE06's thermodynamic levels in two silicate glasses failed against redox potentials in melts: under 80% of pairs were in order, and changes were worse than predicting none. A melt compensates each charge and these cells don't, and the errors follow the defect's charge, by about 1 eV for each unit.", "definitions": "A level is the Fermi level at which two relaxed charges are equal in energy, whatever barrier lies between them. A vertical level keeps the atoms of its first charge, and has no attraction between electron and hole. Each method's edges are its own highest filled and lowest empty levels of the same cell with nothing added. They can be tail states, and they and the film's own traps can lie on the miscoordinated atoms that a fast quench leaves. U is the level at which a charge gains an electron less that at which it loses one. It is given only at sites where every carrier is on or beside the defect, and the spin on the V changes in both steps with no bond between anions made or broken, so its mean needn't be the difference of the mean levels. A carrier counts as spread if under about half of it lies in a sphere of 15 atoms' volume. So small a cell can't hold a shallow, hydrogen-like state. A state with no unpaired electron is spin-restricted. Each method has its own state of each charge, which is the lowest that it found, except that one with a spread carrier has to be 0.7 eV lower to count, and one with a carrier trapped elsewhere 0.5 eV. Charges that weren't tried can be lower, as the film itself can trap further carriers. A bond is any contact within 0.45 Å of the covalent radii's sum that no third atom bridges at over 80°. Formation energies have the Fermi level at the method's own valence edge, and exchange atoms with bcc V and double hcp La. They leave out what the glass itself gained, where undoing the defect shows a gain. If the V held all the change, its formal valence would be the charge plus 3.", "charges_tried": ["+2", "+1", "0", "−1"], "sites": 6, "levels": [{"charges": "+2/+1", "above_valence_edge_in_hse06_ev": {"mean": 1.45, "standard_deviation": 0.7, "sites": 6}, "below_conduction_edge_in_hse06_ev": {"mean": 4.38, "standard_deviation": 0.56, "sites": 6}, "above_valence_edge_by_site_in_hse06_ev": [1.7, 2.32, 2.12, 1.04, 0.56, 0.97], "above_valence_edge_in_r2scan_ev": {"mean": 1.21, "standard_deviation": 0.57, "sites": 6}}, {"charges": "+1/0", "above_valence_edge_in_hse06_ev": {"mean": 2.56, "standard_deviation": 0.49, "sites": 6}, "below_conduction_edge_in_hse06_ev": {"mean": 3.27, "standard_deviation": 0.33, "sites": 6}, "above_valence_edge_by_site_in_hse06_ev": [2.92, 2.79, 3.2, 2.35, 1.87, 2.24], "above_valence_edge_in_r2scan_ev": {"mean": 2.15, "standard_deviation": 0.42, "sites": 6}}, {"charges": "0/−1", "above_valence_edge_in_hse06_ev": {"mean": 3.87, "standard_deviation": 0.4, "sites": 6}, "below_conduction_edge_in_hse06_ev": {"mean": 1.97, "standard_deviation": 0.29, "sites": 6}, "above_valence_edge_by_site_in_hse06_ev": [3.95, 4.06, 4.48, 3.73, 3.26, 3.72], "above_valence_edge_in_r2scan_ev": {"mean": 3.22, "standard_deviation": 0.34, "sites": 6}}], "vertical_levels": [{"from_charge": "+2", "to_charge": "+1", "above_valence_edge_in_hse06_ev": {"mean": 2.97, "standard_deviation": 0.83, "sites": 6}, "below_conduction_edge_in_hse06_ev": {"mean": 2.86, "standard_deviation": 0.68, "sites": 6}, "above_valence_edge_by_site_in_hse06_ev": [3.42, 4.01, 3.65, 2.46, 1.93, 2.35]}, {"from_charge": "+1", "to_charge": "+2", "above_valence_edge_in_hse06_ev": {"mean": 0.15, "standard_deviation": 0.38, "sites": 5}, "below_conduction_edge_in_hse06_ev": {"mean": 5.75, "standard_deviation": 0.31, "sites": 5}, "above_valence_edge_by_site_in_hse06_ev": [0.25, 0.4, 0.59, -0.21, null, -0.29], "notes_on_hse06": ["At 2 of the 6 sites it lies within the valence band.", "At 1 of the 6 sites there is no value, as a carrier lay away from the defect, the orbital nearest the gap wasn't the defect's, the changed state wasn't found on it, or a calculation failed. The mean leaves such sites out."]}, {"from_charge": "+1", "to_charge": "0", "above_valence_edge_in_hse06_ev": {"mean": 4.27, "standard_deviation": 0.7, "sites": 6}, "below_conduction_edge_in_hse06_ev": {"mean": 1.56, "standard_deviation": 0.55, "sites": 6}, "above_valence_edge_by_site_in_hse06_ev": [4.55, 5.04, 5.02, 3.88, 3.38, 3.76]}, {"from_charge": "0", "to_charge": "+1", "above_valence_edge_in_hse06_ev": {"mean": 0.99, "standard_deviation": 0.37, "sites": 6}, "below_conduction_edge_in_hse06_ev": {"mean": 4.84, "standard_deviation": 0.21, "sites": 6}, "above_valence_edge_by_site_in_hse06_ev": [1.24, 1.18, 1.45, 0.85, 0.42, 0.81]}, {"from_charge": "0", "to_charge": "−1", "above_valence_edge_in_hse06_ev": {"mean": 5.71, "standard_deviation": 0.36, "sites": 6}, "below_conduction_edge_in_hse06_ev": {"mean": 0.12, "standard_deviation": 0.3, "sites": 6}, "above_valence_edge_by_site_in_hse06_ev": [5.68, 6.12, 6.1, 5.75, 5.23, 5.4], "notes_on_hse06": ["At 3 of the 6 sites it lies within the conduction band."]}, {"from_charge": "−1", "to_charge": "0", "above_valence_edge_in_hse06_ev": {"mean": 2.23, "standard_deviation": 0.32, "sites": 6}, "below_conduction_edge_in_hse06_ev": {"mean": 3.6, "standard_deviation": 0.28, "sites": 6}, "above_valence_edge_by_site_in_hse06_ev": [2.24, 2.11, 2.72, 2.15, 1.76, 2.43]}], "u_by_charge_in_hse06_ev": {"+1": {"mean": 1.11, "standard_deviation": 0.32, "sites": 6}, "0": {"mean": 1.3, "standard_deviation": 0.16, "sites": 6}}, "states_in_hse06": [{"charge": "+2", "sites_where_it_is_the_lowest_of_the_charges_tried_somewhere_in_the_gap": 6, "sites_by_unpaired_electrons": {"0": 6}, "bonds_of_the_added_V": {"O": {"mean_number": 5.0, "mean_length_angstrom": 1.82}}, "formation_energy_in_r2scan_ev": {"mean": 1.27, "standard_deviation": 1.2, "sites": 6}}, {"charge": "+1", "sites_by_where_its_carriers_lie": {"on or beside the defect": 6}, "sites_where_it_is_the_lowest_of_the_charges_tried_somewhere_in_the_gap": 6, "sites_by_unpaired_electrons": {"1": 6}, "sites_by_element_with_most_spin": {"V": 6}, "spin_on_the_added_V_where_the_state_has_unpaired_electrons": {"mean": 0.99, "standard_deviation": 0.02, "sites": 6}, "bonds_of_the_added_V": {"O": {"mean_number": 5.0, "mean_length_angstrom": 1.91}}, "formation_energy_in_r2scan_ev": {"mean": 2.49, "standard_deviation": 0.79, "sites": 6}}, {"charge": "0", "sites_by_where_its_carriers_lie": {"on or beside the defect": 6}, "sites_where_it_is_the_lowest_of_the_charges_tried_somewhere_in_the_gap": 6, "sites_by_unpaired_electrons": {"2": 6}, "sites_by_element_with_most_spin": {"V": 6}, "spin_on_the_added_V_where_the_state_has_unpaired_electrons": {"mean": 1.86, "standard_deviation": 0.01, "sites": 6}, "bonds_of_the_added_V": {"O": {"mean_number": 5.0, "mean_length_angstrom": 2.02}}, "formation_energy_in_r2scan_ev": {"mean": 4.63, "standard_deviation": 0.5, "sites": 6}}, {"charge": "−1", "sites_by_where_its_carriers_lie": {"on or beside the defect": 6}, "sites_where_it_is_the_lowest_of_the_charges_tried_somewhere_in_the_gap": 6, "sites_by_unpaired_electrons": {"3": 6}, "sites_by_element_with_most_spin": {"V": 6}, "spin_on_the_added_V_where_the_state_has_unpaired_electrons": {"mean": 2.76, "standard_deviation": 0.02, "sites": 6}, "bonds_of_the_added_V": {"O": {"mean_number": 4.8, "mean_length_angstrom": 2.18}}, "formation_energy_in_r2scan_ev": {"mean": 7.85, "standard_deviation": 0.52, "sites": 6}}], "film": {"cells": 6, "atoms_in_a_cell": {"La": 20, "O": 70, "Si": 20}, "atoms_of_all_its_cells_by_number_of_bonds_in_r2scan": {"La": {"6": 12, "7": 42, "8": 59, "9": 7}, "O": {"2": 26, "3": 247, "4": 147}, "Si": {"4": 120}}, "density_in_r2scan_rvv10_g_per_cm3": 4.7, "static_dielectric_constant_in_r2scan": 13.55, "electronic_dielectric_constant_in_r2scan": 3.26, "gap_in_hse06_ev": 5.83, "gap_in_r2scan_ev": 4.61, "cells_found_to_trap_one_hole_stably_with_nothing_added_in_hse06": "6 of 6", "level_of_that_hole_above_valence_edge_in_hse06_ev": {"mean": 1.02, "standard_deviation": 0.19, "sites": 6}, "cells_found_to_trap_one_electron_stably_with_nothing_added_in_hse06": "6 of 6", "level_of_that_electron_above_valence_edge_in_hse06_ev": {"mean": 5.15, "standard_deviation": 0.28, "sites": 6}}, "run_times": ["a batch of r²SCAN relaxations in our DFT code, 139 runs (110 atoms): 13 to 1,089 s each on 16 vCPUs (AMD EPYC, Intel Xeon).", "a batch of HSE06 relaxations in our DFT code, 40 runs (110 atoms): 52 to 713 s each on 16 vCPUs (AMD EPYC).", "a batch of HSE06 single points in our DFT code, 6 runs (110 atoms): 584 to 687 s each on 16 vCPUs (AMD EPYC)."]}